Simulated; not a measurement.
{"formula": "CoPTe", "space_group": "Pca2_1", "property": "electric field gradients and quadrupole couplings", "method": {"name": "r²SCAN", "program": "dft", "known_error": "In our tests on 74 crystals, 83 quadrupole couplings of various elements lay typically 10% from the measured ones, and within 25% four times in five, though small ones can be far off."}, "notes": ["The gradients are for atoms at rest. Vzz is the tensor's principal value of largest size. A coupling is the size of eQVzz/h, for the isotope's tabulated quadrupole moment Q (Stone, IAEA, INDC(NDS)-0833, 2021).", "Spin–orbit coupling is left out, which can move the gradients at and beside Te. In our tests it moved some heavy elements' by next to nothing, and Bi's in Bi₂Se₃ by over half."], "caution": "The crystal's structure or ground state is in some doubt; see the notes after the results.", "values": {"sites": {"Co": {"Vzz_1e21_V_per_m2": -3.73, "asymmetry": 0.17, "Vzz_axis": "at 60° to its shortest bond (to P)", "isotope": "59Co", "quadrupole_coupling_size_MHz": 37.9, "highest_NQR_line_MHz": 8.1}, "P": {"Vzz_1e21_V_per_m2": 8.48, "asymmetry": 0.1}, "Te": {"Vzz_1e21_V_per_m2": 19.4, "asymmetry": 0.09}}}, "structure": {"cell": {"a": 5.842, "b": 5.865, "c": 5.846}, "sites": [["Co", "4a", -0.0196, 0.2782, 0], ["P", "4a", 0.1271, 0.6148, 0.1336], ["Te", "4a", 0.1193, 0.139, 0.3858]], "relaxed_in": "r²SCAN", "starting_structure": "a guess, made by putting other elements into a known structure and scaling its cell"}, "ground_state": {"method": "r²SCAN", "program": "dft", "energy_above_hull_meV_per_atom": 113, "magnetic_order": "none"}, "notes_on_the_results": {"notes": ["By Löwdin's projections, Co's d orbitals hold 7.95 electrons, and dxy + dx²−y² − (dxz + dyz)/2 − dz² is −0.13, with z along the axis of Vzz. These counts move charge from anions to cations, so they compare only between sites with like neighbours, and to about 0.03 electron. A positive imbalance makes Vzz more positive, but uneven p orbitals, which aren't counted, often outweigh it.", "The remaining notes are on the crystal's structure and ground state.", "Another structure of this formula, one built by analogy with a form of CoPSe, in space group Pbca, lies 58 meV per atom below the crystal.", "Without spin–orbit coupling, a narrow gap in r²SCAN of a compound of Sb, Te, Hg or Tl can be too wide as well as too narrow."]}, "run_times": {"this_property": ["r²SCAN single point with electric field gradients (12 atoms, 200 k-points): 28 s on 4 vCPUs (AMD EPYC).", "r²SCAN single point (12 atoms, 200 k-points): 39 s on 4 vCPUs (AMD EPYC).", "Together these used 4.5 vCPU-minutes."]}}